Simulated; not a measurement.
{"formula": "RbCaNbS4", "space_group": "P2_1/m", "property": "spin–orbit splittings at the band edges", "method": {"name": "r²SCAN with spin–orbit coupling", "program": "dft", "known_error": "In our tests on 11 semiconductors with no atom heavier than tellurium, r²SCAN's split-off energies were typically 5% under the measured ones (in Carrier and Wei, arXiv:cond-mat/0403409), while its gaps are usually too narrow, and its spin splittings have had only one test against measurement (Sakano et al., arXiv:1205.3005)."}, "notes": ["The bands, and so the gap, were made self-consistent with spin–orbit coupling, with no atom moved.", "The crystal has an inversion, which with time reversal keeps every level twofold, so no band's spins are split.", "Coordinates of k are in the reciprocal axes of the conventional cell.", "The remaining notes are on the crystal's structure and ground state.", "The gap in r²SCAN+rVV10 is typically 20 to 30% too narrow, by our tests."], "values": {"r²SCAN_gap_without_the_coupling_eV": 2.36, "r²SCAN_gap_with_the_coupling_eV": 2.36, "valence_top_at": "near k = (0.42, 0, 0.17)", "conduction_bottom_at": "Γ", "valence_spin_splitting_meV": 0, "valence_spin_splitting_coefficient_α_eV_Å": 0, "conduction_spin_splitting_meV": 0, "conduction_spin_splitting_coefficient_α_eV_Å": 0}, "structure": {"cell": {"a": 6.73, "b": 6.843, "c": 8.955, "beta": 108.02}, "sites": [["Rb", "2e", 0.2375, 0.25, 0.4393], ["Ca", "2e", 0.2763, 0.25, 0.9501], ["Nb", "2e", 0.7237, 0.25, 0.8265], ["S", "2e", 0.9235, 0.25, 0.6632], ["S", "2e", 0.9321, 0.25, 0.0772], ["S", "4f", 0.5022, 0.0073, 0.2129]], "relaxed_in": "r²SCAN+rVV10", "starting_structure": "a calculated one from the Alexandria database"}, "ground_state": {"method": "r²SCAN+rVV10", "program": "dft", "energy_above_hull_meV_per_atom": 41, "magnetic_order": "none"}, "notes_on_the_results": {"notes": ["Without the coupling, neither edge is a threefold level that lies clear of the other bands, so no split-off energy is given."]}, "run_times": {"this_property": ["r²SCAN single point, 2 runs (14 atoms): 21 s (96 k-points) and 22 s (24 k-points) on 4 vCPUs (Intel Xeon).", "r²SCAN single point with band energies, 2 runs (14 atoms, 24 k-points): 10 s (bands at 35 k-points) and 15 s (bands at 84 k-points) on 16 vCPUs (Intel Xeon).", "r²SCAN single point with band energies (14 atoms, 24 k-points, bands at 10 k-points): 11 s on 4 vCPUs (Intel Xeon).", "r²SCAN+SOC single point with band energies (14 atoms, 24 k-points, with a search for the band edges over many further k-points): 9 s on 16 vCPUs (Intel Xeon).", "Together these used 13 vCPU-minutes."]}}